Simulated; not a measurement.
{"formula": "Ga2MoO6", "space_group": "P4_2/mnm", "property": "Seebeck coefficient against doping and temperature", "of": {"carriers": "holes"}, "method": {"name": "Boltzmann equation at a constant relaxation time, on HSE06's bands with spin–orbit coupling, as our own script fitted them to its levels and r²SCAN's", "program": "The DFT code and BoltzTraP2 26.3.1", "known_error": "In our only tests with gaps over 1 eV in r²SCAN, on three oxides and TiCoSb, whose gaps reach 2.2 eV, it fell short of all 14 measured coefficients, typically by a third. Our checks add no k-points between the lines that a note describes, so a value can occasionally be off by several times what they show, above all where many bands cross near an edge, as in a supercell."}, "notes": ["Each mass is that of one parabolic band with as many holes and the same conductivity or Seebeck coefficient.", "The values without an axis are for grains of all orientations side by side.", "While one sign of carrier conducts, the coefficient depends on how the relaxation time changes with energy, and not on its length. The second set of values has scattering in proportion to the density of states, which in doped crystals missed measurements by more, nearly always falling short, and sometimes had the wrong sign.", "Doping only moves the Fermi level in the static crystal's bands, which is crude at 10²¹ per cm³. Phonon drag and polarons are left out, and whether the crystal can be so doped or so heated isn't calculated."], "caution": "Some of these results are doubtful; see the notes after them.", "values": {"net_doping_per_cm3": [1e+18, 1e+19, 1e+20, 1e+21], "seebeck_coefficient_microvolt_per_K": {"300 K": [562, 365, 178, 49], "600 K": [652, 454, 260, 100], "900 K": [710, 512, 317, 144]}, "seebeck_coefficient_with_scattering_by_density_of_states_microvolt_per_K": {"300 K": [515, 319, 136, 17], "600 K": [598, 400, 207, 48], "900 K": [648, 450, 254, 80]}, "seebeck_coefficient_by_axis_microvolt_per_K": {"a": {"300 K": [562, 365, 178, 53], "600 K": [654, 456, 262, 103], "900 K": [712, 514, 318, 144]}, "c": {"300 K": [561, 364, 177, null], "600 K": [648, 450, 255, 92], "900 K": [705, 507, 312, 142]}}, "conductivity_over_relaxation_time_1e18_per_ohm_m_s": {"300 K": [0.016, 0.16, 1.6, 13], "600 K": [0.015, 0.15, 1.5, 13], "900 K": [0.014, 0.14, 1.3, 12]}, "conductivity_over_relaxation_time_by_axis_1e18_per_ohm_m_s": {"a": {"300 K": [0.018, 0.18, 1.8, 15], "600 K": [0.017, 0.17, 1.6, 14], "900 K": [0.015, 0.15, 1.5, 13]}, "c": {"300 K": [0.013, 0.13, 1.2, 10], "600 K": [0.011, 0.11, 1.1, 9.0], "900 K": [0.01, 0.1, 0.99, 8.5]}}, "undoped_seebeck_coefficient_microvolt_per_K": {"900 K": -519}, "undoped_seebeck_coefficient_with_scattering_by_density_of_states_microvolt_per_K": {"900 K": -914}, "undoped_seebeck_coefficient_by_axis_microvolt_per_K": {"a": {"900 K": null}, "c": {"900 K": -922}}, "undoped_conductivity_over_relaxation_time_1e18_per_ohm_m_s": {"900 K": 2.3e-05}, "undoped_conductivity_over_relaxation_time_by_axis_1e18_per_ohm_m_s": {"a": {"900 K": 1.6e-05}, "c": {"900 K": 3.7e-05}}, "undoped_carriers_of_each_sign_per_cm3": {"900 K": 490000000000000.0}, "fermi_level_below_the_valence_band_top_eV": {"300 K": [-0.1, -0.04, 0.03, 0.19], "600 K": [-0.27, -0.15, -0.02, 0.18], "900 K": [-0.45, -0.27, -0.09, 0.15]}, "conductivity_mass_in_electron_masses": {"300 K": [1.7, 1.7, 1.8, 2.1], "600 K": [1.9, 1.9, 1.9, 2.2], "900 K": [2.1, 2.1, 2.1, 2.4]}, "seebeck_mass_in_electron_masses": {"300 K": [1.7, 1.7, 1.7, 1.7], "600 K": [1.7, 1.7, 1.7, 1.8], "900 K": [1.8, 1.8, 1.8, 1.9]}, "highest_power_factor_over_relaxation_time_1e10_W_per_m_K2_s": {"300 K": 5.3, "600 K": 14, "900 K": 24}, "doping_at_that_power_factor_per_cm3": {"300 K": 2e+20, "600 K": 5e+20, "900 K": 1e+21}, "seebeck_coefficient_at_that_power_factor_microvolt_per_K": {"300 K": 137, "600 K": 145, "900 K": 144}, "gap_of_these_bands_eV": 2.0}, "structure": {"cell": {"a": 4.58, "c": 8.853}, "sites": [["Ga", "4e", 0, 0, 0.3364], ["Mo", "2a", 0, 0, 0], ["O", "4f", 0.2986, 0.2986, 0], ["O", "8j", 0.3041, 0.3041, 0.3393]], "relaxed_in": "r²SCAN", "starting_structure": "a calculated one from the Alexandria database"}, "ground_state": {"method": "r²SCAN", "program": "dft", "energy_above_hull_meV_per_atom": 72, "magnetic_order": "none"}, "notes_on_the_results": {"notes": ["The bands are r²SCAN's, corrected by a fit to HSE06's own levels at 36 k-points. Near the edges the fit misses a point that is left out of it by about 2 meV, on average.", "The bands have a gap of 2.00 eV, against a gap of 1.01 eV in r²SCAN with spin–orbit coupling.", "Within 0.3 eV of their top, the valence bands have maxima at Γ (one valley).", "The sums count the calculated bands' states within 1.2 eV of the band edges, with BoltzTraP2's limit on the Fermi function's argument (fd._FD_XMAX) set to 60. For the second set, our script finds the mean squared velocity at each energy in bins of 0.005 meV, on up to eight randomly shifted k-meshes.", "BoltzTraP2 interpolated the bands from 258 k-points that symmetry leaves distinct, and misses further points near the edges by about 1 meV. The crystal's lattice planes lie up to 8.9 Å apart, so each k-point near a band edge was put on a line of 12 across the zone, at right angles to those planes. As a check, the sums were repeated with lines of half as many, and with a Fourier series that is smoother from one line to the next, each time with other random shifts. That changes the given tables of Seebeck coefficients and conductivities by 5% or less, with a coefficient's size taken as at least 86 μV/K and at most 500. Any that it changes by over 5%, or doesn't give, is null, as is an axis's coefficient wherever its conductivity is. So is any mass or power factor that rests on one, or itself changes by over 10%, or whose best doping isn't settled.", "The undoped values hang on the gap, and the coefficient above all on the assumption that electrons and holes have the same relaxation time. At 900 K they hold only for a perfect crystal, since a real one's defects can outnumber so few carriers. At 300 and 600 K so few carriers cross the gap that they aren't given.", "The highest power factor is sought among the dopings of 10¹⁷ to 10²¹ per cm³ that give the coefficient the carriers' own sign, and leave the Fermi level within 0.5 eV of the gap. At 900 K it is still rising at one of those limits.", "The remaining notes are on the crystal's structure and ground state.", "At its size, the gap in r²SCAN is typically 20 to 40% too narrow, by our tests, and can be under half the real one."]}, "run_times": {"this_property": ["r²SCAN+SOC single point with band energies, 4 runs (18 atoms, 75 k-points): from 9 s (bands at 6 k-points) to 22 s (bands at 55 k-points) on 16 vCPUs (AMD EPYC), summing to 62 s.", "Gaussian-process model of a hybrid's correction to the bands, 3 runs: 1 to 2 s each on 4 vCPUs (AMD EPYC), summing to 5 s.", "HSE06+SOC single point with band energies, 2 runs (18 atoms, 18 k-points, light settings): 68 s (bands at 12 k-points) and 1.8 min (bands at 18 k-points) on 16 vCPUs (AMD EPYC).", "r²SCAN+SOC single point with band energies, 2 runs (18 atoms, 75 k-points, bands at 84 k-points): 33 to 75 s each on 16 vCPUs (Intel Xeon).", "BoltzTraP2, band interpolation and Boltzmann transport, 3 runs (18 atoms, 12 bands): from 15 s (190 irreducible k-points) to 19 s (258 irreducible k-points) on 4 vCPUs (AMD EPYC), summing to 50 s.", "BoltzTraP2, band interpolation and search for valleys (18 atoms, 12 bands, 96 irreducible k-points): 3 s on 4 vCPUs (AMD EPYC).", "Together these used 95 vCPU-minutes."]}}